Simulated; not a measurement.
{"fragment": "SiH3SiH2SiH2", "formula": "Si3H7", "covered_by": "Cl*, 14 in the cell, or 9.2 a nm²", "face": "TaSi₂(10-12)", "about": "Part of a network of reactions for the thermal atomic layer deposition of TaSi2 on itself. The slab was cut from the crystal at rev-vdW-DF2's lattice (a = 4.800, c = 6.586 Å), and is 7.6 Å thick, with its lowest 52% of atoms held and Si outermost. In rev-vdW-DF2 it had the lowest surface energy of 24 endings of 6 low-index faces that aren't polar, each in its smallest cell, at chemical potentials midway between those of the film's equilibria with its two neighbouring solids. In rev-vdW-DF2's tests of this slab with Cl, CO and an adatom, a finer k-mesh than the energies' moved an energy of adsorption by up to 0.009 eV (0.6%), a wider cell (where the site was the same) by 0.01 eV (0.7%), and more held layers by 0.06 eV (3.8%), where the percentages are of those energies' mean size.", "method": "Plane-wave PAW DFT in our DFT code. rev-vdW-DF2 made the structures and vibrations, from starts that learned potentials proposed, and r²SCAN+rVV10, optB88-vdW and RPBE are single points on those structures. optB88-vdW is close kin to rev-vdW-DF2, so their agreement shows little. RPBE has no dispersion, so it binds large fragments too weakly, to the slab and to each other. A star marks what is adsorbed. Energies are electronic, with no zero-point energy unless they say so. PET-MAD ran with D3 dispersion. The slab is Ta27Si60, with its lowest 45 atoms held, in a cell of 1.53 nm² by 27.5 Å, with a dipole correction. Its k-mesh is 2×2 shifted for structures and 3×3 shifted for energies, which are extrapolated from a Gaussian smearing of 0.2 eV. Each energy had a search for lower electronic states. rev-vdW-DF2's also tested for a magnet, and the other methods have spin only where it found one. In a bond or a structure the slab's atoms are marked (s) and the layer's (l), and z is from the slab's highest atom under the layer alone. Atoms count as bonded within 1.22 times the sum of their covalent radii plus 0.1 Å, and hollows of different stacking aren't told apart. Wavenumbers are with the slab held still, so by the reduced mass the stretch of a bond to one of its atoms is too low, by up to about half where that atom is much the lighter. The layer is held still too, so the stretch of a heavy atom's bond to one of its light atoms can be several times too low. The layer's copies are spectators, and whatever the equation names is added to them. Every structure has that same count, which stay whole on the slab but are arranged anew, and its energy is taken against the layer alone, as its own search arranged it, which needn't be the lowest way. What is added can squeeze the spectators into the rest of a small cell, which can cost more than on a wide face at this coverage. Only a metal atom that is added, bare or in a complex, may bond to spectators, and not if one of its ligands is their like. Any other bond to one counts as another species, and so as another step. Whether such a layer would form, or last at a process's temperature, isn't tested here.", "the_layer_alone_in_rev-vdW-DF2": {"copies_by_their_bonds": {"Cl to 1 Si and 1 Ta": 8, "Cl to 1 Si": 6}, "it_rebuilds_the_face": "It moves atoms of the slab by up to about 1.4 Å."}, "known_errors": ["Against 9 binding energies of H, O and small molecules on Ru, Rh and Ir, derived from measurements, the mean absolute error was 0.33 eV (29% of the mean size) in rev-vdW-DF2, 0.49 (43%) in r²SCAN+rVV10, 0.33 (29%) in optB88-vdW and 0.29 (25%) in RPBE. In rev-vdW-DF2, all of them were too strong. RPBE's error is mostly that of NH₃ and two alkanes, which it binds too weakly or not at all. In rev-vdW-DF2, 7 differences between them of over 0.2 eV (0.61 on average) were 25% off, and 100% had the right sign. So rev-vdW-DF2 missed our pass mark (0.2 eV and 25%, with differences under 50% off and 85% right in sign). Trends between faces are barely tested. No measured case had a halogen, a precursor or a large ligand, or was on Mo or a compound.", "That check is of clean faces. Among spectators only two values were checked, water's binding among O on Ru and CO's barrier to burning among O on Rh (with 0.44 of a layer, against the measured 0.5), and the mean absolute error was 0.18 eV (20% of the mean size) in rev-vdW-DF2, 0.33 (37%) in r²SCAN+rVV10, 0.18 (21%) in optB88-vdW and 0.27 (30%) in RPBE. These are too few for a pass.", "A lower arrangement may exist. A fragment that is no step's reactant has seldom had such a start.", "Of 161 random states and tops on covered faces, a search twice as long from another seed found one lower by over 0.1 eV for 29 (18%), by 1.12 eV at most, and only a higher one for 25. It found one for 1 of the 2 that had none.", "In 14 random cases with no spin in the narrower cells, VASP's r²SCAN+rVV10 gave the saddles' heights over their two ends within 0.008 eV of this program's on average (1.0% of their mean size), and 0.04 eV at worst."], "search": "The learned potential PET-MAD relaxed 118 starts, and then 64 changes to the lowest. Some were set aside, as a spectator rose out of contact with the slab (28 starts); one of the slab's atoms left its site (15 starts); it bonded to a spectator (13 starts); it broke up (10 starts). Another learned potential relaxed the lowest again. DFT relaxed 5 of the proposed structures.", "reaction": "3 SiH4(g) → SiH3SiH2SiH2* + 2.5 H2(g)", "its_energy_eV": {"covered": {"r²SCAN+rVV10": 0.65, "optB88-vdW": 0.76, "RPBE": 2.33, "signs": "agree"}, "clean": {"rev-vdW-DF2": -1.63, "r²SCAN+rVV10": -1.74, "optB88-vdW": -1.34, "RPBE": -0.37}}, "rise_from_the_clean_face_eV": {"r²SCAN+rVV10": 2.39, "optB88-vdW": 2.1, "RPBE": 2.7, "signs": "agree"}, "in_rev-vdW-DF2": {"bonded": "Si to 2 Si and 1 Ta; H to 1 Ta; H to 1 Si", "bonded_on_the_clean_face": "Si to 1 Si and 1 Ta; H to 1 Ta (×3); Si to 1 Si and 2 Ta", "bonds_to_the_slab_Å": {"Si1–Si(s)": [2.31, 2.7], "Si1–Ta(s)": [2.92], "H2–Ta(s)": [1.93], "H3–Si(s)": [1.8]}, "own_bonds_Å": {"Si1–H2": 1.64, "Si1–H3": 1.55, "Si1–Si4": 2.39, "Si4–H5": 1.49, "Si4–H6": 1.49, "Si4–Si7": 2.36, "Si7–H8": 1.49, "Si7–H9": 1.5, "Si7–H10": 1.49}, "bader_charge_e": -0.03, "bader_charges_e": {"Si1": 0.84, "Si4": 1.46, "Si7": 2.07}, "work_function_eV": {"the_layer_alone": 5.46, "with_it": 5.17}, "wavenumbers_cm-1": "56 60 85 115 135 160 202 249 342 399 447 486 502 516 636 662 716 831 883 907 912 914 1251 1333 1780 2143 2169 2178 2185 2193", "to_the_nearest_spectators_Å": ["H3–Cl(l) 2.48", "H2–Cl(l) 2.63", "Si1–Cl(l) 3.28"], "structure_Å": "Si1 0.00 0.00 0.37; H2 0.07 -1.50 -0.30; H3 -1.42 0.62 0.38; Si4 0.23 -0.27 2.73; H5 -0.20 -1.66 3.05; H6 1.66 -0.10 3.12; Si7 -1.10 1.35 3.81; H8 -2.51 0.89 3.93; H9 -0.50 1.50 5.18; H10 -1.03 2.66 3.11; Ta(s) -0.38 -1.38 -2.17; Si(s) 0.66 1.40 -1.34; Si(s) -2.51 -0.52 -0.48; Cl(l) -3.37 2.02 1.01; Cl(l) -0.42 -3.72 1.02; Cl(l) 3.19 0.46 0.99"}, "doubts": ["Some of these results are doubtful; see the notes after them."], "notes_on_the_results": {"doubts": ["SiH3SiH2SiH2*, with the layer, moves an atom of the slab by about 1.41 Å, so it doesn't simply lie on the face as that was cut.", "In rev-vdW-DF2 1 of 4 starts of SiH3SiH2SiH2* on the clean face didn't stay as they were. The lowest of those became SiH3SiHSiH* + 2 H*, 0.05 eV above the given state, which may be short-lived.", "The layer itself may not last. In rev-vdW-DF2 a structure of it in which one of the slab's atoms left its site lay 0.32 eV lower, and was set aside."]}, "run_times": ["a search for a fragment's layers with the learned potential PET-MAD (108 atoms): 3,490 s on 16 vCPUs (AMD EPYC).", "anneals by molecular dynamics, and relaxations with a learned potential, and not DFT (101 atoms): 125 s on one shared H100.", "relaxations with a learned potential, and not DFT, 2 runs (101 to 111 atoms): 1 to 2 s each on one shared H100.", "rev-vdW-DF2 relaxation of a slab in our DFT code, 10 runs (101 to 111 atoms): 120 to 598 s each on 16 vCPUs (AMD EPYC, Intel Xeon).", "rev-vdW-DF2 single point on a slab in our DFT code, with a search for lower electronic states, 4 runs (101 to 111 atoms): 53 to 532 s each on 16 vCPUs (AMD EPYC, Intel Xeon).", "a search for a fragment's poses with the learned potential PET-MAD (97 atoms): 766 s on 16 vCPUs (AMD EPYC).", "a search for a fragment's poses among spectators with the learned potential PET-MAD (111 atoms): 1,022 s on 16 vCPUs (Intel Xeon).", "r²SCAN+rVV10 single point on a slab in our DFT code, with a search for lower electronic states, 2 runs (101 to 111 atoms): 224 to 284 s each on 16 vCPUs (AMD EPYC).", "optB88-vdW single point on a slab in our DFT code, with a search for lower electronic states, 2 runs (101 to 111 atoms): 78 to 117 s each on 16 vCPUs (AMD EPYC).", "RPBE single point on a slab in our DFT code, with a search for lower electronic states, 2 runs (101 to 111 atoms): 74 to 97 s each on 16 vCPUs (AMD EPYC).", "rev-vdW-DF2 force constants of an adsorbate by finite differences in our DFT code, 2 runs (111 atoms): 826 to 1,458 s each on 16 vCPUs (AMD EPYC, Intel Xeon)."]}